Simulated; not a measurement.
{"formula": "Cu6TiGeS8", "space_group": "F-43m", "property": "optical response and colour of a metal", "method": {"name": "r²SCAN", "program": "dft", "known_error": "In our tests on 21 metals, its reflectance near 633 nm missed the measured one by 4 percentage points in the median, but by 19 to 28 in copper, TiN and AuAl₂, and in an earlier test by 38 in VN."}, "notes": ["The spectrum is that of independent particles, without local fields or spin–orbit coupling. The free electrons' damping isn't calculated, but taken as 0.1 eV. The transitions between bands are smeared by 0.1 eV, and their lifetimes, which would smooth peaks and dips, are left out.", "A reflectance is a flat surface's at normal incidence, and the colour is that of its mirror reflection in daylight. They and ε are means over polarisations. The film is free-standing and has that mean ε, and the sunlight is AM1.5G. The sphere is far smaller than the wavelength, and a value for a range is a mean over photon energy. The dip is the lowest clear local minimum from 390 to 750 nm, and its place is only rough.", "r²SCAN puts the filled d bands of Cu too high, so any transitions from them begin too low, in a true metal by some tenths of an eV.", "The lowest plasmon is taken as the first energy at which ε₁ rises through zero with an ε₂ under 2, or under 5 if that zero is sharp. The strongest peak of energy loss can lie far higher."], "caution": "The crystal's structure or ground state is in some doubt; see the notes after the results.", "values": {"unscreened_plasma_energy_of_free_electrons_eV": 1.56, "lowest_plasmon_eV": 1.09, "interband_onset_eV": null, "width_of_clear_window_above_plasmon_eV": 0.0, "reflectance_percent": {"450 nm": 36, "550 nm": 28, "633 nm": 29, "650 nm": 30}, "permittivity_at_633_nm": {"ε1": 6.1, "ε2": 6.4}, "dip_in_reflectance": {"wavelength_nm": 600, "reflectance_percent": 26}, "interband_ε2": {"0.5 eV": 14, "0.75 eV": 14, "1 eV": 2.9, "1.25 eV": 1.9, "1.5 eV": 3.3, "2 eV": 5.9, "3 eV": 7.5, "5 eV": 4.5}, "colour_CIELAB": {"L*": 60, "a*": 0, "b*": -9, "C*": 9}, "sunlight_absorbed_by_an_opaque_piece_percent": 68, "daylight_through_a_10_nm_film_percent": 53, "absorption_of_a_small_sphere_in_water_um2_per_um3": {"400 to 700 nm": 14, "700 to 1350 nm": 9.5}, "mean_interband_ε2_from_800_to_2500_nm": 6.2}, "structure": {"cell": {"a": 10.516}, "sites": [["Cu", "24f", 0.2496, 0, 0], ["Ti", "4c", 0.25, 0.25, 0.25], ["Ge", "4d", 0.75, 0.75, 0.75], ["S", "16e", 0.1245, 0.1245, 0.1245], ["S", "16e", 0.6255, 0.6255, 0.6255]], "relaxed_in": "r²SCAN", "starting_structure": "a calculated one, made by putting other elements into a structure from the Materials Project or the Crystallography Open Database and relaxing it with the learned potential PET-OMat"}, "ground_state": {"method": "r²SCAN", "program": "dft", "energy_above_hull_meV_per_atom": 24, "magnetic_order": "none", "kind_of_order_is_decided_in_this_method": false}, "notes_on_the_results": {"notes": ["With the transitions between bands, the lowest plasmon lies at 1.09 eV, where the mean ε₁ rises through zero and ε₂, with the free electrons' part, is 2.2. With such a loss a zero counts only if its width is under a fifth of its energy, and this one's width is 0.16 eV, which depends on the assumed damping.", "Up to 8 eV, the mean ε₂ of the transitions between bands has local peaks of 9.7 at 2.7 eV and 7.6 at 6.2 eV. It is already over 1 at 0.3 eV, the lowest energy that is looked at, so no onset is given. It is over 1 at the plasmon, so no clear window, in which it would stay under 1, opens there.", "Between 0.5 and 5 eV, a small sphere of it in water absorbs with its most prominent peak at 1.00 eV, where its cross-section for each volume is 32 μm² per μm³ and ε is −2.8 + 3.1i. The sphere's plasmon needs ε₁ near −3.5 and a small ε₂.", "The remaining notes are on the crystal's structure and ground state.", "The magnetic order is undecided, since the lowest states are too close to rank with confidence.", "The ground state's Fermi level lies about 0.2 eV below a gap of about 0.8 eV, with 2 holes between them for every 16 atoms."]}, "run_times": {"this_property": ["r²SCAN single point with independent-particle optics (16 atoms, 6×6×6 k-mesh, 185 bands, k·p interpolation between the k-points): 88 s on 4 vCPUs (AMD EPYC)."]}}